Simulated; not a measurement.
{"formula": "K2Y2US6", "space_group": "C2/m", "property": "magnetic ground state among collinear orders", "method": {"name": "r²SCAN+rVV10", "program": "dft", "known_error": "On compounds of Ce, Yb and the actinides in our tests, it told rightly whether a magnet has a net moment or is an antiferromagnet in 29 of 41, and gave moments to 30 of 43 that have no magnetic order. Its competing phases and elements may have used any of our builds. Put on one zero, their energies agreed within 0.13 meV per atom in nine of ten, but about one magnetic run in fifty ended in another state."}, "notes": ["The moments are spins alone, and a site's is that within a sphere whose radius is about 0.4 of its atom's shortest bond.", "The values with spin–orbit coupling rest on a further run, with no atom moved and the spins started along c. All the others leave it out. A small change in an actinide's spin doesn't show that the coupling matters little.", "A partly filled 5f shell has several states in r²SCAN, and a calculation can end in one that is up to 0.1 eV per atom above the lowest, with another gap and another ranking of the magnetic orders.", "The moments on uranium are the spins alone, without the orbital moment, which opposes the spin and is usually as large or larger. The real moments on uranium, and their order, may be quite different, or they may vanish.", "r²SCAN puts the filled 5f levels of uranium too high and the empty ones too low, so the real gap may be much wider than r²SCAN's.", "With spin–orbit coupling a gap in r²SCAN+rVV10 is usually too narrow, so it needn't be nearer the real one than the gap without.", "The nearest spins form triangles, whose three spins can't all be opposed. So a non-collinear order, which this search leaves out, may be lower."], "caution": "Some of these results are doubtful; see the notes after them.", "structure": {"cell": {"a": 6.938, "b": 12.041, "c": 7.728, "beta": 107.61}, "sites": [["K", "4g", 0, 0.1683, 0], ["Y", "4h", 0, 0.3336, 0.5], ["U", "2c", 0, 0, 0.5], ["S", "4i", 0.2612, 0, 0.3013], ["S", "8j", 0.2308, 0.1663, 0.699]], "relaxed_in": "r²SCAN+rVV10", "starting_structure": "a calculated one from the Alexandria database"}, "values": {"magnetic_order": "antiferromagnetic", "kind_of_order_is_decided_in_this_method": false, "net_moment_μB_per_formula_unit": 0.0, "site_moments_μB": {"U": [1.9, -1.9]}, "with_spin_orbit": {"sizes_of_spin_moments_μB": {"U": 1.77}}, "without_it_on_the_same_k_points": {"sizes_of_spin_moments_μB": {"U": 1.9}}, "list_of_orders_from_another_structure_or_filling": [{"order": "the ground state's order (spins opposed in 2/3 of the U–U pairs at 6.93 Å and none at 7.75 Å)", "energy_meV_per_magnetic_atom": -53}, {"order": "spins opposed in 2/3 of the U–U pairs at 6.93 Å and all at 7.75 Å", "energy_meV_per_magnetic_atom": -53}, {"order": "parallel spins", "energy_meV_per_magnetic_atom": 0}, {"order": "spins opposed in none of the U–U pairs at 6.93 Å and all at 7.75 Å", "energy_meV_per_magnetic_atom": 0.0}]}, "ground_state": {"method": "r²SCAN+rVV10", "program": "dft", "energy_above_hull_meV_per_atom": 20}, "notes_on_the_results": {"notes": ["By their coarse meshes of k-points, the list's energies can be several meV off.", "The magnetic order is undecided, since the lowest states are too close to rank with confidence. One of them has a net moment of 2.0 μB per formula unit, and the values are for another. Spins are opposed in 2/3 of the U–U pairs at 6.94 Å and in none at 7.73 Å. The spins form alternating (110) layers, 5.8 Å apart. With its spins parallel, the net moment is 2.00 μB per formula unit, which counts the spin outside the spheres too.", "This is the lowest state found from seven collinear starts. The list's distances and energies, per U, are from rougher runs with fewer k-points, on the structure to which parallel spins first relaxed. With the two compared states relaxed and with the full k-points, this state lies 0.5 meV per U below parallel spins. The gap depends on the order: in r²SCAN+rVV10 and on the same k-points, another state, with a net moment of 2.0 μB per formula unit, has a gap that is 0.12 eV narrower. The list leaves out further states, from 0.0 up.", "Parallel spins gain 57 meV per U by a distortion that changes the crystal's symmetry, to which an opposed order led, and the comparison allows for that. Much of that gain may come from another filling of the f orbitals, and not from the atoms' moves.", "In its magnetic order, a distortion strains the crystal by up to 0.3%, which is averaged out in the structure that is given.", "The list is from before parallel spins gained 57 meV per U, so its differences hold much of that gain, and aren't couplings of the spins."]}}